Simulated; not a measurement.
{"material": "amorphous Ta₇₅Hf₇Te₁₈ oxide", "family": "optical oxide films and glasses", "design": {"base": "Ta", "second": "Hf", "second_percent": 7, "third": "Te", "third_percent": 18, "fourth": null, "fourth_percent": 0}, "nominal_atomic_percent": {"Hf": 2.07, "O": 70.37, "Ta": 22.22, "Te": 5.33}, "method": "One cell of this glass, which learned potentials quenched from the melt and DFT then relaxed. One cell's values scatter about the glass's. Springs kept the hot anions from pairing. So fast a quench leaves more disorder than a real glass has, and the composition may really crystallise or unmix. VASP then calculated the cells in r²SCAN+rVV10 at one k-point, without spin. A cell counts as relaxed if no force is over 0.15 eV/Å. A learned potential proposes how the ions follow a strain or a field, and directions in which it slides are pinned. That can leave one cell's modulus a fifth too high. The moduli are Voigt's averages, an upper bound. Neighbours are counted within 1.32 times the cation's usual distance to its three nearest anions, and their means are over the cations. The mean bond length averages each kind of bond's median. The formation energy is from the elements' crystals and molecules, whose runs had their own cutoff and k-meshes, with no correction. The electrons' responses are plain r²SCAN's. The spectrum is of independent electrons on a finer mesh, with the empty bands raised by HSE06's shift. Tauc's line is fitted where α is 30,000 to 200,000 per cm, and no gap is given where it ends well below the cells' lowest transitions. The index is at 633 nm, from ε∞ in a finite field, with that spectrum's dispersion.", "check_against_measurements": {"summary": "Against measurements on dense films and bulk glasses of oxides and oxynitrides, this method's mean error, and its root-mean-square error in a change, were: density 1% low and 5% (45 cases); Young's modulus 18% low and 21% (29 cases); index 1% high and 3% (34 cases); dielectric constant κ 3% low and 37% (76 cases); Tauc gap 13% low and 23% (31 cases, and 1 with no value). Over amorphous materials of all sorts, they were 1% high and 2% for 50 bond lengths, and 1% high and 13% for 53 coordination numbers. No formation energy or thermal conductivity was compared.", "properties": {"density": {"bar": "met", "least_change_taken_as_resolved": "12%"}, "Young's modulus": {"bar": "missed, with an error in a change of 21% (23% among films), against a bar of 11% and 64% for predicting no change", "least_change_taken_as_resolved": "26%"}, "refractive index": {"bar": "missed, with an error in a change of 4.1% among films, against a bar of 3.5% and 19% for predicting no change", "least_change_taken_as_resolved": "7%"}, "dielectric constant κ": {"bar": "missed, with an error in a change of 37% (45% among films), against a bar of 15% and 90% for predicting no change", "least_change_taken_as_resolved": "57%"}, "Tauc gap": {"bar": "missed, with an error in a change of 23%, against a bar of 9% and 39% for predicting no change", "least_change_taken_as_resolved": "26%"}, "mean bond length": {"bar": "missed, with an error in a change of 2.7% among films, against a bar of 2% and 22% for predicting no change", "least_change_taken_as_resolved": "4%"}, "mean coordination number": {"bar": "missed, with an error in a change of 13% (15% among films), against a bar of 10% and 69% for predicting no change", "least_change_taken_as_resolved": "17%"}}}, "atoms_in_the_cell": {"Hf": 2, "O": 69, "Ta": 22, "Te": 5}, "density_g_per_cm3": 7.211, "youngs_modulus_gpa": 77.888, "mean_coordination": 5.379, "mean_bond_length_angstrom": 1.965, "formation_energy_ev_per_atom": -2.766, "static_dielectric_constant": 18.517, "refractive_index": 2.101, "tauc_gap_ev": 4.344, "bulk_modulus_gpa": 47.784, "shear_modulus_gpa": 31.705, "electronic_dielectric_constant": 4.224, "hse06_gap_between_levels_at_gamma_ev": 4.423, "failures": [], "structure_from_the_learned_potential": {"cubic_cell_side_angstrom": 11.266, "positions_angstrom": {"Hf": [[10.839, 0.906, 6.739], [8.762, 8.891, 3.618]], "O": [[1.84, 10.421, 1.221], [9.794, 4.438, 4.433], [2.926, 1.821, 8.409], [6.582, 5.827, 4.965], [3.839, 10.384, 7.302], [9.181, 7.96, 8.567], [7.775, 2.128, 8.529], [5.293, 0.475, 8.819], [8.483, 1.316, 0.069], [1.33, 6.89, 3.324], [10.108, 10.306, 6.915], [9.419, 8.814, 1.578], [7.213, 6.08, 9.908], [0.359, 8.516, 0.073], [0.265, 9.787, 9.014], [5.243, 7.69, 0.553], [5.768, 4.182, 0.293], [3.613, 1.513, 5.495], [1.385, 0.07, 7.161], [2.447, 9.885, 9.958], [0.028, 1.254, 4.805], [9.715, 10.265, 10.46], [1.008, 5.459, 1.086], [7.162, 3.138, 5.427], [10.77, 11.251, 1.102], [3.582, 5.014, 1.615], [5.808, 8.262, 7.078], [8.934, 6.777, 3.202], [7.288, 9.887, 0.414], [8.041, 8.358, 5.453], [2.461, 5.311, 7.616], [0.532, 6.053, 5.804], [6.875, 8.484, 2.808], [9.834, 4.85, 1.594], [1.998, 2.987, 0.645], [9.722, 6.695, 10.827], [4.18, 1.392, 0.801], [5.454, 5.603, 7.227], [8.978, 4.147, 9.621], [6.084, 0.279, 6.443], [5.352, 2.779, 7.139], [2.554, 1.144, 3.07], [10.72, 5.62, 8.211], [10.809, 2.888, 11.044], [1.208, 8.487, 6.835], [3.674, 3.458, 10.217], [8.142, 5.982, 7.368], [0.942, 3.568, 8.795], [10.542, 2.633, 2.647], [8.873, 1.138, 6.108], [10.669, 8.599, 4.408], [4.144, 4.18, 4.946], [4.366, 2.962, 2.799], [10.254, 1.26, 8.717], [7.725, 10.375, 8.342], [8.591, 10.778, 2.859], [1.65, 3.452, 5.499], [5.511, 9.038, 9.556], [3.196, 8.1, 8.595], [1.423, 3.619, 3.143], [3.462, 7.178, 5.836], [4.338, 10.259, 3.136], [4.284, 10.075, 0.433], [2.708, 7.556, 0.384], [3.892, 7.432, 2.985], [4.487, 6.166, 9.571], [2.3, 9.128, 4.478], [1.222, 0.868, 10.303], [10.752, 3.196, 6.51]], "Ta": [[7.075, 7.072, 6.316], [8.909, 10.905, 0.997], [7.302, 1.714, 6.758], [4.164, 1.117, 7.269], [2.557, 6.493, 1.892], [3.928, 8.651, 10.611], [5.679, 4.263, 5.847], [5.878, 10.105, 8.106], [1.957, 9.749, 7.985], [3.403, 11.2, 1.792], [9.252, 2.291, 9.882], [0.583, 10.429, 10.971], [11.233, 3.054, 4.463], [3.007, 2.675, 4.085], [0.232, 3.662, 1.374], [0.666, 4.653, 7.105], [9.543, 9.737, 8.584], [9.086, 6.013, 9.133], [3.756, 6.616, 7.572], [4.122, 3.31, 0.877], [1.957, 2.557, 9.921], [0.932, 7.789, 5.002]], "Te": [[4.141, 8.726, 4.333], [7.017, 8.067, 0.961], [10.627, 7.311, 1.101], [5.799, 4.813, 9.706], [8.624, 4.954, 3.061]]}}, "structure_relaxed_by_dft": {"cubic_cell_side_angstrom": 11.187, "positions_angstrom": {"Hf": [[10.812, 0.992, 6.798], [8.648, 8.849, 3.689]], "O": [[1.922, 10.299, 1.29], [9.522, 4.366, 4.381], [3.1, 1.732, 8.824], [6.717, 5.498, 4.858], [3.839, 10.25, 7.227], [9.216, 7.934, 8.512], [7.633, 2.099, 8.576], [5.514, 0.589, 8.14], [8.473, 1.366, 0.187], [1.363, 6.945, 3.235], [10.206, 10.287, 6.922], [9.338, 8.778, 1.671], [7.222, 6.119, 9.888], [0.471, 8.399, 0.325], [0.32, 9.71, 9.041], [5.326, 7.611, 0.431], [5.711, 4.277, 0.277], [3.418, 1.502, 5.444], [1.645, 0.279, 7.258], [2.508, 9.799, 9.929], [11.127, 1.231, 4.819], [9.689, 10.158, 10.483], [0.959, 5.514, 1.063], [6.931, 2.75, 5.334], [10.736, 11.125, 1.233], [3.559, 5.017, 1.814], [5.661, 8.002, 6.935], [8.74, 6.709, 3.208], [7.27, 9.843, 0.455], [7.939, 8.2, 5.488], [2.5, 5.248, 7.527], [0.546, 6.041, 5.739], [6.767, 8.467, 2.813], [9.693, 4.83, 1.585], [1.966, 3.008, 0.818], [9.73, 6.72, 10.805], [4.102, 1.455, 0.588], [5.418, 5.48, 7.002], [8.923, 4.156, 9.65], [6.384, 10.971, 5.998], [5.085, 2.688, 7.027], [2.424, 1.156, 2.946], [10.744, 5.567, 8.234], [10.926, 2.961, 10.86], [1.168, 8.541, 6.756], [3.423, 3.744, 10.252], [8.131, 5.882, 7.376], [0.987, 3.317, 8.516], [10.374, 2.598, 2.607], [8.798, 1.168, 6.388], [10.568, 8.513, 4.393], [4.019, 4.158, 4.789], [4.333, 2.82, 2.747], [10.152, 1.183, 8.762], [7.691, 10.254, 8.235], [8.497, 10.744, 2.956], [1.55, 3.408, 5.496], [5.458, 9.158, 9.308], [3.144, 8.045, 8.45], [1.285, 3.664, 3.181], [3.28, 7.137, 5.685], [4.401, 10.422, 3.173], [4.346, 9.957, 0.476], [2.8, 7.342, 0.119], [3.862, 7.66, 2.749], [4.581, 6.277, 9.365], [2.291, 9.197, 4.404], [1.221, 0.831, 10.399], [10.548, 3.236, 6.449]], "Ta": [[7.03, 6.785, 6.225], [8.866, 10.855, 1.106], [7.053, 1.43, 6.776], [3.773, 1.069, 7.274], [2.571, 6.544, 1.78], [4.025, 8.574, 10.447], [5.553, 4.021, 5.709], [5.909, 9.895, 7.649], [1.963, 9.664, 7.993], [3.467, 0.001, 1.697], [9.065, 2.279, 9.806], [0.614, 10.305, 11.013], [11.006, 3.028, 4.442], [2.874, 2.639, 3.996], [0.17, 3.691, 1.39], [0.7, 4.591, 7.021], [9.515, 9.731, 8.575], [9.132, 6.015, 9.129], [3.763, 6.588, 7.388], [4.072, 3.371, 0.879], [1.809, 2.589, 10.018], [0.971, 7.762, 4.945]], "Te": [[4.12, 8.824, 4.202], [7.042, 8.027, 0.99], [10.549, 7.222, 1.253], [5.821, 4.883, 9.625], [8.391, 4.908, 2.996]]}}, "run_times": ["melt and quench on the learned potential PET-MAD-S 1.6 (with VASP's single points, to correct its pressure), 6 runs (98 to 101 atoms): 4,058 to 4,763 s each on 4 vCPUs (Intel Xeon).", "r²SCAN+rVV10 relaxation in VASP, 6 runs (98 to 101 atoms): 464 to 2,000 s each on 16 vCPUs (AMD EPYC, Intel Xeon).", "r²SCAN response to a field in VASP, 4 runs (98 to 101 atoms): 1,971 to 2,709 s each on 16 vCPUs (AMD EPYC, Intel Xeon).", "r²SCAN+rVV10 force constants in VASP, 4 runs (98 to 101 atoms): 632 to 792 s each on 16 vCPUs (AMD EPYC, Intel Xeon).", "r²SCAN+rVV10 elastic constants in VASP, 6 runs (98 to 101 atoms): 850 to 2,066 s each on 16 vCPUs (AMD EPYC, Intel Xeon).", "HSE06 levels in VASP, 4 runs (98 to 101 atoms): 246 to 326 s each on 16 vCPUs (AMD EPYC, Intel Xeon).", "r²SCAN optical spectrum in VASP, 4 runs (98 to 101 atoms): 810 to 1,217 s each on 16 vCPUs (AMD EPYC)."]}